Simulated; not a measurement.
{"formula": "Hg2(H4TeO6)(H6TeO6)·2H2O", "space_group": "P-1", "property": "spin–orbit splittings at the band edges", "method": {"name": "r²SCAN with spin–orbit coupling", "program": "dft", "known_error": "In our tests on 11 semiconductors with no atom heavier than tellurium, r²SCAN's split-off energies were typically 5% under the measured ones (in Carrier and Wei, arXiv:cond-mat/0403409), while its gaps are usually too narrow, and its spin splittings have had only one test against measurement (Sakano et al., arXiv:1205.3005)."}, "notes": ["The bands, and so the gap, were made self-consistent with spin–orbit coupling, with no atom moved.", "The crystal has an inversion, which with time reversal keeps every level twofold, so no band's spins are split.", "Coordinates of k are in the reciprocal axes of the conventional cell.", "The remaining notes are on the crystal's structure and ground state.", "The gap in r²SCAN+rVV10 is typically 20 to 30% too narrow, by our tests."], "structure": {"cell": {"a": 6.001, "b": 6.562, "c": 8.736, "alpha": 91.34, "beta": 106.55, "gamma": 95.31}, "sites": [["Hg", "2i", 0.321, 0.0544, 0.4014], ["H", "2i", 0.0783, 0.2606, 0.718], ["H", "2i", 0.1271, 0.7266, 0.7438], ["H", "2i", 0.1916, 0.3565, 1.014], ["H", "2i", 0.283, 0.4984, 0.3356], ["H", "2i", 0.3809, 0.6656, 0.1348], ["H", "2i", 0.4356, 1.0357, 0.0885], ["H", "2i", 0.4683, 0.5151, 0.7938], ["Te", "1a", 0, 0, 0], ["Te", "1g", 0, 0.5, 0.5], ["O", "2i", 0.026, 0.24, 0.6004], ["O", "2i", 0.038, 0.1241, 0.2017], ["O", "2i", 0.1103, 0.2556, 0.9248], ["O", "2i", 0.2133, 0.6352, 0.6926], ["O", "2i", 0.2672, 0.442, 0.4368], ["O", "2i", 0.3217, 0.9162, 0.0695], ["O", "2i", 0.3721, 0.5237, 0.1662]], "relaxed_in": "r²SCAN+rVV10", "starting_structure": "a calculated one from the Materials Project"}, "values": {"r²SCAN_gap_without_the_coupling_eV": 3.5, "r²SCAN_gap_with_the_coupling_eV": 3.5, "valence_top_at": "zone-boundary point k = (0.5, 0, 0)", "conduction_bottom_at": "zone-boundary point k = (0, 0, 0.5)", "valence_spin_splitting_meV": 0, "valence_spin_splitting_coefficient_α_eV_Å": 0, "conduction_spin_splitting_meV": 0, "conduction_spin_splitting_coefficient_α_eV_Å": 0}, "ground_state": {"method": "r²SCAN+rVV10", "program": "dft", "energy_above_hull_meV_per_atom": 19, "magnetic_order": "none"}, "notes_on_the_results": {"notes": ["Without the coupling, neither edge is a threefold level that lies clear of the other bands, so no split-off energy is given."]}, "run_times": {"this_property": ["r²SCAN single point, 2 runs (32 atoms): 8 s (32 k-points) and 13 s (120 k-points) on 16 vCPUs (AMD EPYC).", "r²SCAN single point with band energies, 2 runs (32 atoms, 32 k-points): 8 s (bands at 30 k-points) and 18 s (bands at 144 k-points) on 16 vCPUs (AMD EPYC).", "r²SCAN+SOC single point with band energies (32 atoms, 32 k-points, with a search for the band edges over many further k-points): 22 s on 16 vCPUs (AMD EPYC).", "Together these used 18 vCPU-minutes."]}}